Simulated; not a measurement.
{"formula": "C14H20O2", "space_group": "P-1", "property": "refractive index and optical absorption", "method": {"name": "r²SCAN+rVV10 by independent particles, moved to HSE06's gap, without excitons, local fields, phonons or spin–orbit coupling", "program": "dft", "known_error": "In our tests on three crystals of molecules or rare-gas atoms the refractive index was 6 to 9% too high, partly because their relaxed cells are denser than the measured ones."}, "notes": ["Local fields, which are strong in a molecule or a molecular ion, would lower the index most along its bonds, and can halve the birefringence, though they hardly changed a carbonate's.", "The onsets rest on HSE06's gap, which is too narrow in such crystals, and leave out excitons, which lower a real edge and so take back much of that error, or reverse it. In our two tests, that gap lay 0.3 and 0.4 eV above the measured edge of absorption.", "Coordinates of k are in the reciprocal axes of the conventional cell.", "The remaining notes are on the crystal's structure and ground state.", "In a crystal of molecules, the gap in r²SCAN+rVV10 was typically 35 to 45% narrower than by G₀W₀ in our tests."], "values": {"refractive_index_at_long_wavelengths": 1.69, "electronic_permittivity": 2.85, "refractive_index_at_589_nm": 1.72, "refractive_index_at_589_nm_by_polarisation": {"at 45° from a": 1.55, "at 40° from b": 1.75, "at 39° from c": 1.85}, "birefringence_at_long_wavelengths": 0.262, "birefringence_at_589_nm": 0.304, "abbe_number": 26, "onset_of_direct_absorption_at_1_per_μm_eV": 4.43, "onset_above_band_gap_eV": 0.01, "onset_of_direct_absorption_at_10_per_μm_eV": 4.48, "direct_absorption_at_589_nm_per_μm": 0, "efficiency_of_an_ideal_solar_cell_0.5_μm_thick_by_direct_absorption_percent": 0.0}, "structure": {"cell": {"a": 4.756, "b": 11.831, "c": 11.608, "alpha": 67.81, "beta": 78.7, "gamma": 87.55}, "sites": [["C", "2i", 0.0322, 0.285, 0.3736], ["C", "2i", 0.0225, 0.5037, 0.7535], ["C", "2i", 0.0864, 0.4086, 0.3452], ["C", "2i", 0.1278, 0.7498, 0.6959], ["C", "2i", 0.1796, 0.5395, 0.8234], ["C", "2i", 0.2069, 0.9419, 0.2906], ["C", "2i", 0.2188, 0.8543, 0.1217], ["C", "2i", 0.2353, 0.6629, 0.796], ["C", "2i", 0.2243, 0.7644, 0.9542], ["C", "2i", 0.2605, 0.4488, 0.4156], ["C", "2i", 0.3725, 0.9645, 0.3798], ["C", "2i", 0.3864, 0.8811, 0.2079], ["C", "2i", 0.3936, 0.7914, 0.04], ["C", "2i", 0.4031, 0.7009, 0.8729], ["H", "2i", 0.0176, 0.592, 0.2263], ["H", "2i", 0.1172, 0.2169, 0.45], ["H", "2i", 0.0139, 0.8845, 0.3444], ["H", "2i", 0.0277, 0.7973, 0.1799], ["H", "2i", 0.1316, 1.0287, 0.2295], ["H", "2i", 0.0329, 0.7077, 1.0115], ["H", "2i", 0.1389, 0.9399, 0.0603], ["H", "2i", 0.1459, 0.8499, 0.8923], ["H", "2i", 0.1698, 0.8461, 0.6721], ["H", "2i", 0.2638, 0.471, 0.9001], ["H", "2i", 0.2453, 1.0101, 0.4378], ["H", "2i", 0.4151, 0.1517, 0.0181], ["H", "2i", 0.4182, 0.2373, 0.1902], ["H", "2i", 0.4915, 0.3957, 0.5429], ["H", "2i", 0.5012, 0.3797, 0.0659], ["H", "2i", 0.4434, 0.8786, 0.4436], ["H", "2i", 0.4242, 0.0603, 0.8495], ["H", "2i", 0.5279, 0.2942, 0.8979], ["H", "2i", 0.5638, 0.0222, 0.3257], ["H", "2i", 0.5327, 0.2044, 0.7314], ["O", "2i", 0.3049, 0.5582, 0.3919], ["O", "2i", 0.3646, 0.3603, 0.5031]], "relaxed_in": "r²SCAN+rVV10", "starting_structure": "a measured one from the Crystallography Open Database"}, "ground_state": {"method": "r²SCAN+rVV10", "program": "dft", "energy_above_hull_meV_per_atom": 87, "magnetic_order": "none"}, "notes_on_the_results": {"notes": ["Every transition is moved up by 0.75 eV, which makes the least direct gap 4.42 eV, as in HSE06. That is also its band gap.", "The transition across r²SCAN+rVV10's least direct gap, at the zone-boundary point k = (0.5, 0.5, 0.5), is forbidden or nearly so: its Kane energy 2|p|²/m is under 0.01 eV. The first transition at that point whose mean Kane energy is 1 eV or more lies 0.11 eV higher. But absorption is strong just above that gap, so the transition across the least direct gap doesn't describe the edge.", "Some polarisation reaches 1 per μm at 4.42 eV, and at 5.00 eV all of them do, a spread of 0.59 eV. The first polarisation lies at 40° from c and the last at 45° from a, 82° apart.", "Up to 11 eV, the mean ε₂, smoothed by 0.1 eV, has peaks of 1.9 at 4.6 eV, 2.6 at 5.1 eV, 2.4 at 6.0 eV and 0.81 at 7.7 eV.", "The remaining notes are on the crystal's structure and ground state.", "Its volume ends 10% smaller than in the measured structure from which it began. The calculation leaves out thermal and zero-point expansion."]}, "run_times": {"this_property": ["HSE06 single point with band energies (72 atoms, 12 k-points, bands at 4 k-points): 49 s on 32 vCPUs (Intel Xeon).", "r²SCAN+rVV10 single point with independent-particle optics (72 atoms, 36 k-points, 18-point k-mesh for the optics, 244 bands, k·p interpolation between the k-points): 92 s on 16 vCPUs (Intel Xeon).", "r²SCAN+rVV10 single point with independent-particle optics (72 atoms, 36 k-points, 1 k-point for the optics, 103 empty bands): 61 s on 16 vCPUs (Intel Xeon).", "Together these used 67 vCPU-minutes."]}}